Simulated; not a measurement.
{"formula": "BaPt6Al12", "space_group": "R-3m", "property": "relaxed structure and formation energy", "method": {"name": "r²SCAN", "program": "our DFT code", "known_error": "On alloys and other crystals with few anions or none in our tests, it missed measured formation enthalpies by 0.05 eV per atom and volumes by 1.5% on average. Its competing phases and elements may have used any of our builds. Put on one zero, their energies agreed within 0.13 meV per atom in nine of ten, but about one magnetic run in fifty ended in another state."}, "notes": ["A learned potential took the relaxation's first steps, and DFT finished it. No distortion of lower symmetry was looked for, except any that an order of spins or orbitals brings, so the crystal may be unstable against one.", "The values with spin–orbit coupling rest on a further run, with no atom moved. All the others leave it out. In our tests on six compounds, our DFT code and VASP differed by 0.01 eV per atom on average in the coupling's effect on the formation energy.", "The hull is built from a list of measured and predicted phases of these elements, in the same method. Most of those were relaxed by a learned potential and then loosely by DFT, which in a few left the potential's cell as it was.", "In our tests the cohesive energies of 22 transition metals missed by 0.4 eV per atom on average, and a compound carries its elements' errors in proportion.", "The states at the Fermi level are averaged over about 0.1 eV.", "A label such as Al1 counts that element's sites, in the structure's order.", "The formation energy is relative to bcc Ba, fcc Pt and fcc Al.", "Our list of phases has no other structure of this formula, so none was compared."], "structure": {"cell": {"a": 11.489, "c": 8.677}, "sites": [["Ba", "3a", 0, 0, 0], ["Pt", "18h", 0.1417, 0.8583, 0.5875], ["Al", "18g", 0.3818, 0, 0.5], ["Al", "18h", 0.0877, 0.9123, 0.325]], "relaxed_in": "r²SCAN", "before_relaxation": {"source": "a calculated one from the Alexandria database", "space_group": "R-3m", "cell": {"a": 11.543, "c": 8.745}, "sites": [["Ba", "3a", 0, 0, 0], ["Pt", "18h", 0.1426, 0.8574, 0.5864], ["Al", "18g", 0.3826, 0, 0.5], ["Al", "18h", 0.0867, 0.9133, 0.3248]]}}, "values": {"formation_energy_eV_per_atom": -0.895, "energy_above_hull_meV_per_atom": 59, "cohesive_energy_eV_per_atom": 5.07, "band_gap_eV": 0.0, "states_at_fermi_level_per_eV_per_atom": 0.18, "unenhanced_sommerfeld_coefficient_mJ_per_K2_per_mol_of_atoms": 0.41, "density_g_per_cm3": 8.19, "volume_Å3_per_atom": 17.4, "magnetic_order": "none", "formation_energy_with_spin_orbit_eV_per_atom": -0.883, "band_gap_with_spin_orbit_eV": 0.0, "states_at_fermi_level_with_spin_orbit_per_eV_per_atom": 0.18, "dimensions_of_bonding": 3, "is_polar": false, "nearest_neighbours_Å": {"Pt–Al": 2.52, "Ba–Al": 3.32}, "neighbours": {"Ba": "18 Al (6 at 3.32 and 12 at 3.86 Å) and 6 Pt at 3.87 Å", "Pt": "8 Al (3 at 2.52, 4 at 2.58 and 1 at 2.97 Å), 2 Pt at 3.20 Å and 1 Ba at 3.87 Å", "Al1": "4 Pt (2 at 2.52 and 2 at 2.58 Å), 7 Al at 2.72 to 3.37 Å and 2 Ba at 3.86 Å", "Al2": "4 Pt (1 at 2.52, 2 at 2.58 and 1 at 2.97 Å), 5 Al (2 at 2.81, 2 at 3.02 and 1 at 3.15 Å) and 1 Ba at 3.32 Å"}, "lowest_mixture_of_other_formulas": [{"formula": "BaPt2Al5", "space_group": "Immm", "share_of_atoms": 0.421, "formation_energy_eV_per_atom": -0.866, "structure_is_from": "OQMD"}, {"formula": "PtAl2", "space_group": "Fm-3m", "share_of_atoms": 0.316, "formation_energy_eV_per_atom": -0.966, "structure_is_from": "the Materials Project"}, {"formula": "Pt2Al3", "space_group": "P-3m1", "share_of_atoms": 0.263, "formation_energy_eV_per_atom": -1.083, "structure_is_from": "the Materials Project"}], "energy_above_that_mixture_meV_per_atom": 59}, "notes_on_the_results": {"notes": ["No lower state came from starting with parallel spins."]}, "run_times": {"relaxation_and_ground_state": ["The learned potential PET-MAD, first guess at the structure, which DFT may not use (19 atoms): 14 s on 4 vCPUs (AMD EPYC).", "Our DFT code, r²SCAN single point, 2 runs (19 atoms): 11 s (100 k-points, light settings) and 17 s (28 k-points, spin-polarised) on 4 vCPUs (AMD EPYC).", "Our DFT code, r²SCAN single point, 3 runs (19 atoms): from 7 s (100 k-points, spin-polarised, light settings) to 11 s (7×7×7 k-mesh) on 16 vCPUs (AMD EPYC), summing to 26 s.", "Our DFT code, r²SCAN relaxation (19 atoms, 5×5×5 k-mesh, 5 steps): 10 s on 16 vCPUs (AMD EPYC).", "Our DFT code, r²SCAN single point with band energies (19 atoms, 175 k-points, bands at 103 k-points): 9 s on 16 vCPUs (AMD EPYC).", "Our DFT code, r²SCAN single point with density of states (19 atoms, 4×4×4 k-mesh, 8×8×8 k-mesh for the density of states): 11 s on 16 vCPUs (AMD EPYC).", "Our DFT code, r²SCAN+SOC single point with density of states (19 atoms, 4×4×4 k-mesh, 8×8×8 k-mesh for the density of states): 33 s on 16 vCPUs (AMD EPYC).", "Together these used 27 vCPU-minutes."]}}